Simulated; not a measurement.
{"formula": "InSb2Se4Br", "space_group": "C2/m", "property": "relaxed structure and ground state", "method": {"name": "PBE", "program": "VASP 6.6.1", "in_general": "The crystal is relaxed with density functional theory in VASP, a plane-wave PAW code, using PBE, a GGA functional, with spin. DFT starts from a learned potential's guess (PET-MAD or PET-OMat) where that lies near the starting structure, and from the starting structure too where the guess goes far. A few collinear magnetic orders are tried wherever a moment survives, and the relaxation keeps the starting symmetry unless such an order lowers it. All this is at 0 K, for perfectly ordered crystals, without zero-point energy, spin–orbit coupling, a Hubbard U or long-range dispersion forces. VASP gives the energies, forces and stresses, and our own optimiser moves the atoms and the cell, with the stress corrected for the finite cutoff."}, "values": {"volume_Å3_per_atom": 29.64, "density_g_per_cm3": 5.28, "formation_energy_eV_per_atom": -0.416, "band_gap_eV": 1.07, "least_direct_gap_eV": 1.15, "magnetic_order": "none"}, "structure": {"cell": {"a": 21.594, "b": 4.062, "c": 12.548, "beta": 120.48}, "sites": [["In", "4i", 0.1639, 0, 0.4352], ["Sb", "4i", 0.2068, 0, 0.0914], ["Sb", "4i", 0.4533, 0, 0.2179], ["Se", "4i", 0.0363, 0, 0.2108], ["Se", "4i", 0.1779, 0, 0.8609], ["Se", "4i", 0.2878, 0, 0.6543], ["Se", "4i", 0.3969, 0, 0.9745], ["Br", "4i", 0.3962, 0, 0.4795]], "relaxed_in": "PBE", "starting_structure": "a measured one from the Crystallography Open Database", "before_relaxation": {"space_group": "C2/m", "cell": {"a": 20.772, "b": 4.002, "c": 11.939, "beta": 118.14}, "sites": [["In", "4i", 0.1627, 0, 0.44], ["Sb", "4i", 0.2023, 0, 0.092], ["Sb", "4i", 0.4529, 0, 0.2226], ["Se", "4i", 0.0384, 0, 0.2147], ["Se", "4i", 0.1798, 0, 0.859], ["Se", "4i", 0.2879, 0, 0.6554], ["Se", "4i", 0.4028, 0, 0.9772], ["Br", "4i", 0.3956, 0, 0.4654]]}}, "measured": ["Measured at an unlisted temperature: a = 20.772 Å, b = 4.002 Å, c = 11.939 Å and β = 118.14° (Wang and Hwu, Chemistry of Materials, 2007; COD 4001461). The relaxed volume is 8.4% larger. In the measured cell, the relaxed fractional coordinates put every atom within 0.17 Å of its measured place."], "notes_on_the_results": {"notes": ["Relaxed InSb₂Se₄Br: space group C2/m, 16 atoms in the primitive cell, 29.64 Å³ per atom, 5.28 g/cm³", "Neighbours: In has 4 Se (1 at 2.69 and 3 at 2.77 Å) and 2 Br at 2.89 Å [InSe₄Br₂ octahedron, angles 88 to 94°]. Sb1 has 5 Se (1 at 2.63, 2 at 2.82 and 2 at 3.03 Å) [SbSe₅ square pyramid]. Sb2 has 5 Se (1 at 2.65, 2 at 2.74 and 2 at 3.21 Å). Se1 has 2 Sb at 2.74 Å and 1 In at 2.77 Å. Se2 has 5 Sb (1 at 2.63, 2 at 3.03 and 2 at 3.21 Å). Se3 has 3 In (1 at 2.69 and 2 at 2.77 Å). Se4 has 3 Sb (1 at 2.65 and 2 at 2.82 Å). Br has 2 In at 2.89 Å (89° apart). The shortest Sb–Br distance is 3.53 Å and In–In 3.80 Å.", "The strongest bonds, judged by their lengths, form layers, and the shortest contact between those is Se–Se at 3.48 Å.", "Formation energy: −0.416 eV per atom, from tetragonal In (space group I4/mmm), rhombohedral Sb (space group R-3m), trigonal Se (space group P3_121) and solid Br₂ (space group Cmce).", "Magnetism: no moments survive from a start with parallel spins.", "Band gap (PBE): 1.07 eV, indirect, from a point near k = (0.33, 0, 0.11) to a point near k = (0.67, 0, −0.5). At their nearest, the two edges' k-points lie 0.30 Å⁻¹ apart. The least direct gap is 1.15 eV, at a point near k = (0.46, 0, 0.07). Here k is in the reciprocal axes of the conventional cell."]}, "run_times": {"this_calculation": ["VASP, PBE single point (16 atoms, 15 k-points, spin-polarised, light settings): 53 s on 32 vCPUs (AMD EPYC).", "The learned potential PET-OMat, finite-difference Hessian to precondition DFT's relaxation, 2 runs (16 atoms): 9 to 11 s each on 4 vCPUs (AMD EPYC).", "VASP, PBE relaxation, 2 runs (16 atoms): 1.9 min (15 k-points, 4 steps) and 2.7 min (48 k-points, 3 steps) on 32 vCPUs (AMD EPYC).", "VASP, PBE single point with band energies (16 atoms, 24 k-points, bands at 96 k-points): 4.5 min on 32 vCPUs (AMD EPYC).", "Together these used 5.3 vCPU-hours."]}}